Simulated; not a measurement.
{"step": "SiFI* → SiI* + F*", "face": "δ-Ni₂Si(100)", "about": "Part of a network of reactions for the thermal atomic layer deposition of Ni2Si on itself. The slab was cut from the crystal at rev-vdW-DF2's lattice (a = 5.016, b = 3.715, c = 7.040 Å), and is 6.9 Å thick, with its lowest 44% of atoms held and Ni outermost. In rev-vdW-DF2 it had the lowest surface energy, by only 1 to 3%, of 57 endings of 9 low-index faces that aren't polar, each in its smallest cell, at chemical potentials midway between those of the film's equilibria with its two neighbouring solids. In rev-vdW-DF2's tests of this slab with Cl, CO and an adatom, a finer k-mesh than the energies' moved an energy of adsorption by up to 0.007 eV (0.5%), a wider cell (where the site was the same) by 0.009 eV (0.7%), and more held layers by 0.07 eV (5.0%), where the percentages are of those energies' mean size. The film is taken to be this form of the crystal, though it may grow in another, or be amorphous.", "method": "Plane-wave PAW DFT in our DFT code. rev-vdW-DF2 made the structures and vibrations, from starts that learned potentials proposed, and r²SCAN+rVV10, optB88-vdW and RPBE are single points on those structures. optB88-vdW is close kin to rev-vdW-DF2, so their agreement shows little, and RPBE has no dispersion, so it binds large fragments too weakly. A star marks what is adsorbed. Each fragment is alone in its cell on a clean face, where a film that grows is crowded and rough. Energies are electronic, with no zero-point energy unless they say so. The slab is Ni48Si24, with its lowest 32 atoms held, in a cell of 1.05 nm² by 22.5 Å, with a dipole correction. Its k-mesh is 2×2 shifted for structures and 3×3 for energies, which are extrapolated from a Gaussian smearing of 0.2 eV. Each energy had a search for lower electronic states. rev-vdW-DF2's also tested for a magnet, and the other methods have spin only where it found one. Wavenumbers are with the slab held still, so by the reduced mass the stretch of a bond to one of its atoms is too low, by up to about half where that atom is much the lighter. Reactants and products are each at their lowest found, and apart, from runs that aren't among those timed here. Atoms count as bonded within 1.22 times the sum of their covalent radii plus 0.1 Å, and hollows of different stacking aren't told apart.", "search": "The learned potential PET-MAD began 18 scans and 40 guesses with the bonds half made, and refined the lowest, which it also tried at 24 other places. Another learned potential climbed from 32 copies of the lowest tops. DFT tried 4 of the lowest paths, and a lower one may exist. Moves between sites and conformers are taken to be faster than the step. One calculator jumped between all these structures, which is the likely cause of any warning on its trajectory's energy.", "known_errors": ["Against 15 barriers of small molecules on Ru, Rh, Ir and NiAl, derived from measurements (three are those of functionals that match molecular beams, one of them RPBE), the mean absolute error was 0.41 eV (46% of the mean size) in rev-vdW-DF2, 0.50 (55%) in r²SCAN+rVV10, 0.35 (39%) in optB88-vdW and 0.16 (18%) in RPBE. On average rev-vdW-DF2 put the 7 from the gas 0.56 eV (77%) too low, the 5 splittings on the surface 0.29 eV (31%) too low and the 3 recombinations 0.28 eV (22%) too high. In rev-vdW-DF2, 29 differences between them of over 0.2 eV (0.87 on average) were 58% off, and 86% had the right sign. So rev-vdW-DF2 missed our pass mark (0.2 eV and 25%, with differences under 50% off and 85% right in sign). RPBE met it. Trends between faces are barely tested. No measured case had a halogen, a precursor or a large ligand, or was on Mo or a silicide.", "A random 162 steps were searched again on PET-MAD alone, about three times as hard and from another seed. In rev-vdW-DF2 its top was over 0.1 eV lower (about 14% of a typical barrier) in 24, and that much higher in 11. Only 10 of the lower ones were converged saddles that lead to the products, and those were at most 0.5 eV lower.", "As a test of the program alone, VASP made r²SCAN+rVV10 single points on the same structures for 1099 steps of smaller fragments without spin. Its barriers differed from our DFT code's by a mean 0.004 eV (0.6% of their mean size), and by at most 0.03."], "outcome": "The top is a saddle that was converged on DFT's forces, with a negative curvature along its mode. DFT relaxations from its two sides gave the structures before and after it. Those could stop at 0.05 eV/Å, so either may be a shelf and no true minimum.", "top_above_the_reactants_eV": {"rev-vdW-DF2": 1.28, "r²SCAN+rVV10": 1.39, "optB88-vdW": 1.26, "RPBE": 1.36, "range": "0.13 eV, 10% of their mean size (0.13 eV without RPBE)"}, "rates": {"about": "By transition-state theory, at kT/h over the highest in free energy of the top and the two sides, with no tunnelling, diffusion or count of equivalent paths. Where two fragments meet, a constant is per site, and is to be multiplied by both coverages. The adsorbate's atoms vibrate harmonically on a rigid slab, with imaginary modes and those under 50 cm⁻¹ raised to that, which understates the entropy of what is loosely bound.", "°C": [200, 300, 400], "forward": {"rev-vdW-DF2_zero_point_change_to_the_top_eV": -0.03, "rev-vdW-DF2_prefactor_over_the_top_at_300_°C_per_s": "2.7e+12", "log10_rate_constant_per_s": {"rev-vdW-DF2": [-0.9, 1.4, 3.1], "r²SCAN+rVV10": [-2.1, 0.5, 2.3], "optB88-vdW": [-0.7, 1.6, 3.2], "RPBE": [-1.8, 0.7, 2.5], "range": [1.4, 1.1, 0.9], "range_without_RPBE": [1.4, 1.1, 0.9]}}, "backward": {"rev-vdW-DF2_zero_point_change_to_the_top_eV": -0.01, "rev-vdW-DF2_prefactor_over_the_top_at_300_°C_per_s": "2.0e+12", "log10_rate_constant_per_s": {"rev-vdW-DF2": [7.2, 8.1, 8.7], "r²SCAN+rVV10": [6.9, 7.9, 8.5], "optB88-vdW": [7.1, 8.0, 8.6], "RPBE": [7.0, 8.0, 8.6], "range": [0.3, 0.2, 0.2], "range_without_RPBE": [0.3, 0.2, 0.2]}}}, "in_rev-vdW-DF2": {"apart": {"SiFI*": "Si to 3 Ni and 1 Si; I to 2 Ni", "F*": "F to 1 Si", "SiI*": "Si to 3 Ni and 1 Si; I to 2 Ni"}, "along_the_path": {"before": {"eV_against_the_top_on_the_structures_mesh": -1.28, "parting_F1–Si2_Å": 1.61, "bonded": "Si to 3 Ni and 1 Si; I to 2 Ni"}, "top": {"eV_against_the_top_on_the_structures_mesh": 0.0, "parting_F1–Si2_Å": 2.2, "bonded": "F to 1 Si; Si to 3 Ni and 2 Si; I to 1 Ni"}, "after": {"eV_against_the_top_on_the_structures_mesh": -0.3, "parting_F1–Si2_Å": 3.46, "bonded": "F to 1 Si; Si to 3 Ni and 1 Si; I to 1 Ni"}}, "at_the_top": {"bonds_to_the_slab_Å": {"F1–Si(s)": [1.79], "Si2–Ni(s)": [2.2, 2.26, 2.55], "Si2–Si(s)": [2.79, 2.93], "I3–Ni(s)": [2.56]}, "own_bonds_Å": {"F1–Si2": 2.2, "Si2–I3": 2.67}, "bader_charge_e": -0.34, "bader_charges_e": {"F1": -0.86, "Si2": 0.75, "I3": -0.23}, "work_function_eV": {"clean": 4.95, "with_it": 5.0}, "d_band_centre_of_the_bonded_atoms_when_clean_eV": -1.52, "largest_move_of_a_slab_atom_Å": 0.27, "wavenumbers_cm-1": "168i 30 43 109 148 180 226 326 397", "structure_Å": "F1 0.00 0.00 1.20; Si2 0.46 2.15 1.16; I3 2.67 1.53 2.54; Si(s) 0.58 -0.27 -0.48; Ni(s) 0.22 1.84 -1.36; Si(s) 1.77 3.54 -0.87; Ni(s) 2.26 1.40 0.02; Ni(s) -0.50 3.79 0.06"}}, "doubts": ["Some of these results are doubtful; see the notes after them."], "notes_on_the_results": {"doubts": ["SiI* is 0.16 eV higher in rev-vdW-DF2 in the lowest pose found with no bond past the usual limit."]}, "run_times": ["a search for a fragment's poses with the learned potential PET-MAD (75 atoms): 436 s on 16 vCPUs (AMD EPYC).", "a search for a step's saddles with the learned potential PET-MAD (75 atoms): 1,191 s on 16 vCPUs (AMD EPYC).", "rev-vdW-DF2 search for a saddle and its ends in our DFT code, with the learned potential PET-MAD choosing the steps, 2 runs (75 atoms): 349 to 879 s each on 16 vCPUs (AMD EPYC).", "rev-vdW-DF2 relaxation of a slab in our DFT code (72 atoms): 23 s on 16 vCPUs (AMD EPYC).", "rev-vdW-DF2 single point on a slab in our DFT code, with a search for lower electronic states, 3 runs (72 to 75 atoms): 21 to 396 s each on 16 vCPUs (AMD EPYC).", "r²SCAN+rVV10 single point on a slab in our DFT code, with a search for lower electronic states, 2 runs (72 to 75 atoms): 89 to 106 s each on 16 vCPUs (AMD EPYC).", "optB88-vdW single point on a slab in our DFT code, with a search for lower electronic states, 2 runs (72 to 75 atoms): 32 to 81 s each on 16 vCPUs (AMD EPYC, Intel Xeon).", "RPBE single point on a slab in our DFT code, with a search for lower electronic states, 2 runs (72 to 75 atoms): 26 to 33 s each on 16 vCPUs (AMD EPYC).", "searches for saddles and their ends with a learned potential, and not DFT (75 atoms): 23 s on one shared H100.", "rev-vdW-DF2 force constants of an adsorbate by finite differences in our DFT code (75 atoms): 311 s on 16 vCPUs (Intel Xeon)."]}